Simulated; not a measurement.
{"formula": "RbTbSe2", "space_group": "R-3m", "property": "relaxed structure and ground state", "method": {"name": "rev-vdW-DF2", "program": "VASP 6.6.1", "in_general": "The crystal is relaxed with density functional theory in VASP, a plane-wave PAW code, using rev-vdW-DF2, a nonlocal van der Waals functional, with spin. DFT starts from a learned potential's guess (PET-MAD or PET-OMat) where that lies near the starting structure, and from the starting structure too where the guess goes far. A few collinear magnetic orders are tried wherever a moment survives, and the relaxation keeps the starting symmetry unless such an order lowers it. All this is at 0 K, for perfectly ordered crystals, without zero-point energy, spin–orbit coupling or a Hubbard U. VASP gives the energies, forces and stresses, and our own optimiser moves the atoms and the cell, with the stress corrected for the finite cutoff.", "caveats": ["Holding 4f in the core can leave false steps in formation energy against La and Lu, which keep it in the valence. We haven't measured them in rev-vdW-DF2. A frozen 4f shell overstates the lanthanides' contraction. In our r²SCAN tests against measured cells, insulators' volumes were typically 2% too large with Pr or Nd and 1 to 2% too small with Dy to Tm, against 0.5% too large with Y, La or Lu.", "Our PAW files hold the 4f electrons of Tb in the core, as those of a trivalent ion, so its 4f moments and levels are left out unless a method treats that shell by name."]}, "notes": ["Tb is calculated as trivalent, with its 4f electrons held in the core, so their moment and levels are left out.", "Holding 4f in the core can leave false steps in formation energy against La and Lu, which keep it in the valence. We haven't measured them in rev-vdW-DF2. A frozen 4f shell overstates the lanthanides' contraction. In our r²SCAN tests against measured cells, insulators' volumes were typically 2% too large with Pr or Nd and 1 to 2% too small with Dy to Tm, against 0.5% too large with Y, La or Lu."], "structure": {"cell": {"a": 4.213, "c": 23.709}, "sites": [["Rb", "3a", 0, 0, 0], ["Tb", "3b", 0, 0, 0.5], ["Se", "6c", 0, 0, 0.2329]], "relaxed_in": "rev-vdW-DF2", "starting_structure": "a measured one from the Crystallography Open Database", "before_relaxation": {"space_group": "R-3m", "cell": {"a": 4.22, "c": 23.631}, "sites": [["Rb", "3a", 0, 0, 0], ["Tb", "3b", 0, 0, 0.5], ["Se", "6c", 0, 0, 0.2327]]}}, "values": {"volume_Å3_per_atom": 30.37, "density_g_per_cm3": 5.5, "formation_energy_eV_per_atom": -1.786, "band_gap_eV": 1.8, "least_direct_gap_eV": 2.51, "magnetic_order_without_4f_moments": "none"}, "measured": ["Measured at 153 K: a = 4.220 Å and c = 23.631 Å (Deng et al., Inorganic Chemistry, 2002; COD 4318775). The relaxed volume is the same. In the measured cell, the relaxed fractional coordinates put every atom within 0.01 Å of its measured place."], "notes_on_the_results": {"notes": ["Relaxed RbTbSe₂: space group R-3m, 4 atoms in the primitive cell, 30.37 Å³ per atom, 5.50 g/cm³", "Neighbours: Rb has 6 Se at 3.40 Å [RbSe₆ octahedron, angles 76 to 104°]. Tb has 6 Se at 2.90 Å [TbSe₆ octahedron, angles 87 to 93°]. Se has 3 Tb at 2.90 Å and 3 Rb at 3.40 Å.", "Formation energy: −1.786 eV per atom, from bcc Rb (space group Im-3m), hcp Tb (space group P6_3/mmc) and trigonal Se (space group P3_121).", "Magnetism: no moments survive from a start with parallel spins. Tb's 4f moment is left out, since its 4f electrons are held in the core.", "Band gap (rev-vdW-DF2): 1.80 eV, indirect, from Γ to the zone-boundary point k = (0, 0.5, 1). The least direct gap is 2.51 eV, at the zone-boundary point k = (0, 0.5, 1). Here k is in the reciprocal axes of the conventional cell."]}, "run_times": {"this_calculation": ["VASP, rev-vdW-DF2 single point, 2 runs (4 atoms): 23 s (49 k-points, spin-polarised, light settings) and 26 s (196 k-points) on 16 vCPUs.", "The learned potential PET-OMat, finite-difference Hessian to precondition DFT's relaxation (4 atoms): 9 s on 4 vCPUs (Intel Xeon).", "VASP, rev-vdW-DF2 relaxation (4 atoms, 49 k-points, 3 steps): 48 s on 16 vCPUs (Intel Xeon).", "VASP, rev-vdW-DF2 single point with band energies (4 atoms, 100 k-points, bands at 77 k-points): 32 s on 16 vCPUs (Intel Xeon).", "Together these used 35 vCPU-minutes."]}}